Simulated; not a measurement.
{"formula": "AgBi5S8", "space_group": "F-43m", "property": "Raman spectrum", "method": {"name": "harmonic modes at Γ, from force constants by displacements in r²SCAN+rVV10, and Born charges and Raman tensors by perturbation theory in r²SCAN, with Placzek's formula for a powder's areas at 532 nm and 300 K, off resonance", "program": "The DFT code, with our own scripts for the modes, their symmetries and their areas", "known_error": "In our tests on 40 insulators, half of 110 measured Raman lines were met within 1.4%, and nine in ten within 7%; the line of largest area was the one that is measured strongest in 8 of 10 crystals (whose spectra we took from memory), and no efficiency was set against a measured one."}, "notes": ["Strongest means of largest area. Widths aren't calculated, and a narrow line may stand taller.", "Only a few kinds of bond are examined in naming a mode's motion, so it may also stretch others.", "Polar modes are given at their transverse frequencies, with only the Raman area that is scattered within about 15 cm⁻¹ of those. Their longitudinal and oblique waves scatter at other frequencies, and are left out of the lines, the total and the shares.", "The vibrations are calculated without spin–orbit coupling, which can shift them with such heavy atoms.", "Stability away from Γ wasn't calculated.", "The remaining notes are on the crystal's structure and ground state.", "r²SCAN+rVV10 puts Cu's and Ag's filled d levels too high, so such a compound's gap is typically 0.6 to 1.1 eV too narrow, and can close.", "With spin–orbit coupling a gap in r²SCAN+rVV10 is usually too narrow, so it needn't be nearer the real one than the gap without."], "caution": "Some of these results are doubtful; see the notes after them.", "values": {"lines_allowed_by_symmetry": 13, "strongest_line_cm-1": 261, "strongest_line_percent_of_area": 26, "strongest_line_efficiency_1e-9_per_cm_per_sr": 8600, "total_efficiency_1e-9_per_cm_per_sr": 33000, "lines": [{"frequency_cm-1": 47, "symmetry": "T2", "area_percent_of_strongest": null, "kinetic_energy_and_motion": "Bi 64%, Ag 25%"}, {"frequency_cm-1": 56, "symmetry": "E", "area_percent_of_strongest": 48, "kinetic_energy_and_motion": "Bi 100%"}, {"frequency_cm-1": 64, "symmetry": "T2", "area_percent_of_strongest": 41, "kinetic_energy_and_motion": "Ag 58%, Bi 36%"}, {"frequency_cm-1": 108, "symmetry": "T2", "area_percent_of_strongest": "<1", "kinetic_energy_and_motion": "S 51%, Bi 45%; stretches Bi–S"}, {"frequency_cm-1": 117, "symmetry": "T2", "area_percent_of_strongest": 2, "kinetic_energy_and_motion": "Bi 58%, S 37%"}, {"frequency_cm-1": 126, "symmetry": "A1", "area_percent_of_strongest": "<1", "kinetic_energy_and_motion": "Bi 94%"}, {"frequency_cm-1": 132, "symmetry": "E", "area_percent_of_strongest": 96, "kinetic_energy_and_motion": "S 100%; stretches Bi–S"}, {"frequency_cm-1": 208, "symmetry": "E", "area_percent_of_strongest": 11, "kinetic_energy_and_motion": "S 100%; stretches Bi–S"}, {"frequency_cm-1": 219, "symmetry": "T2", "area_percent_of_strongest": 23, "kinetic_energy_and_motion": "S 86%; stretches Bi–S"}, {"frequency_cm-1": 225, "symmetry": "T2", "area_percent_of_strongest": 14, "kinetic_energy_and_motion": "S 97%; stretches Bi–S"}, {"frequency_cm-1": 259, "symmetry": "T2", "area_percent_of_strongest": 44, "kinetic_energy_and_motion": "S 95%; stretches Bi–S"}, {"frequency_cm-1": 261, "symmetry": "A1", "area_percent_of_strongest": 100, "kinetic_energy_and_motion": "S 95%; stretches Bi–S"}, {"frequency_cm-1": 314, "symmetry": "A1", "area_percent_of_strongest": 5, "kinetic_energy_and_motion": "S 100%; stretches Bi–S"}], "optical_modes_by_where_symmetry_allows_them": {"Raman": "3A1 + 3E", "Raman and infrared": "7T2", "neither Raman nor infrared": "3T1"}, "mean_electronic_permittivity": 9.48}, "structure": {"cell": {"a": 11.561}, "sites": [["Ag", "4a", 0, 0, 0], ["Bi", "4c", 0.25, 0.25, 0.25], ["Bi", "16e", 0.6295, 0.6295, 0.6295], ["S", "16e", 0.3829, 0.3829, 0.3829], ["S", "16e", 0.87, 0.87, 0.87]], "relaxed_in": "r²SCAN+rVV10", "starting_structure": "a calculated one from the Alexandria database"}, "ground_state": {"method": "r²SCAN+rVV10", "program": "dft", "energy_above_hull_meV_per_atom": 65, "magnetic_order": "none"}, "notes_on_the_results": {"notes": ["Its lines under 50 cm⁻¹ aren't counted among the strongest, in the shares or in the efficiencies. They lie close to the laser's own line, and their areas go nearly as the inverse square of an unsure frequency. As calculated, and in percent of the strongest line above 50 cm⁻¹, the area is 1 at 47 cm⁻¹.", "The line at 132 cm⁻¹ is 96% as strong as the strongest, so a small error could make them change places.", "A spectrum might not resolve the strongest and the line at 258.7 cm⁻¹. As one line, they would have an efficiency of 12418 × 10⁻⁹ per cm and steradian, but only vibrations that symmetry makes equal count as one line here.", "In the vibration at 261 cm⁻¹, with the largest move of an atom taken as 0.1 Å, the first-order changes of length include +0.10 Å for Ag–S (2.60 Å long) and −0.06 to +0.03 Å for Bi–S (2.66 to 2.86 Å long, and changing most at 2.78).", "For the three strongest lines above 50 cm⁻¹, the sites with at least 15% of the kinetic energy are: S2 (82%) in the A1 line at 261 cm⁻¹; S1 (57%) and S2 (42%) in the E line at 132 cm⁻¹; Bi2 (100%) in the E line at 56 cm⁻¹. An element's sites are numbered in the structure's order.", "With a least direct gap of only 1.85 eV in r²SCAN+rVV10, the Raman strengths are rough, and in our test a gap of 1.2 eV gave ZnO the wrong strongest line. They grow fast as a gap narrows, so any error in the gap shows in them, and a laser of 2.33 eV that is near the real gap, or above it, gives other strengths, by resonance."]}, "run_times": {"this_property": ["r²SCAN+rVV10 finite-difference Γ-point phonons with their ground state (14 atoms, 4×4×4 k-mesh): 56 s on 16 vCPUs (AMD EPYC).", "r²SCAN DFPT permittivity and Born charges with their ground state (14 atoms, 4×4×4 k-mesh, further k-points of its own for the field's response): 13 s on 16 vCPUs (AMD EPYC).", "r²SCAN DFPT Raman tensors and χ⁽²⁾ with their ground state (14 atoms, 3×3×3 k-mesh, further k-points of its own for the field's response): 1.8 min on 16 vCPUs (Intel Xeon).", "Together these used 47 vCPU-minutes."]}}